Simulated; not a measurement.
{"formula": "CuAuAl4", "space_group": "P4/mmm", "property": "surface energy and work function", "of": {"face": "(1 0 1)", "termination": "Al, with Al at 0.11 Å and CuAu at 0.90 Å beneath it as cut"}, "method": {"name": "r²SCAN on a slab", "program": "dft", "known_error": "In our r²SCAN tests, work functions were 0.2 eV too low on average and up to 0.7 (37 faces of 16 crystals), and five elements' mean surface energies within 21% of measurement; compounds' are untested."}, "notes": ["The surface stress is rough: in our test on one face of a metal, it went from 0.8 to 1.9 N/m with the mesh and the thickness.", "The cut breaks 20.1 Al–Al (2.79 to 3.19 Å), 6.7 Au–Al (2.61 Å) and 6.7 Cu–Al (2.49 Å) bonds per nm², for the two new faces together.", "The slab is bare and stoichiometric. A learned potential (PET-OMat) chose its cut and starting positions, from which r²SCAN relaxed it. A reconstruction may have been missed, and no other thickness was tried.", "The values leave out spin–orbit coupling."], "values": {"surface_energy_J_per_m2": 1.3, "work_function_eV": 4.46, "tensile_surface_stress_averaged_over_directions_N_per_m": 0.5, "outer_atoms_move_out_from_slab_middle_A": {"Al": -0.15}}, "structure": {"cell": {"a": 4.121, "c": 5.977}, "sites": [["Cu", "1a", 0, 0, 0], ["Au", "1d", 0.5, 0.5, 0.5], ["Al", "4i", 0, 0.5, 0.2333]], "relaxed_in": "r²SCAN", "starting_structure": "a calculated one from the Alexandria database", "slab": {"atoms": 30, "thickness_A": 17.0, "surface_cell": {"a": 4.12, "b": 7.26, "gamma": 90.0}}}, "ground_state": {"method": "r²SCAN", "program": "dft", "energy_above_hull_meV_per_atom": 5, "magnetic_order": "none"}, "run_times": {"this_property": ["The learned potential PET-OMat, first guess at the structure, which DFT may not use (6 atoms): 10 s on 4 vCPUs (AMD EPYC).", "The learned potential PET-OMat, screening and relaxations of candidate slabs, 3 runs (at most 112 atoms): from 51 s (1 face) to 3.9 min (13 faces) on 16 vCPUs (AMD EPYC), summing to 5.8 min.", "r²SCAN relaxation in a fixed cell, 5 runs (cell with vacuum): from 15 s (18 atoms, 81 k-points, 4 steps) to 79 s (48 atoms, 36 k-points, 4 steps) on 16 vCPUs (Intel Xeon), summing to 3.3 min.", "r²SCAN single point, 7 runs: from 12 s (12 atoms, 1,120 k-points) to 70 s (48 atoms, 70 k-points, cell with vacuum) on 16 vCPUs (Intel Xeon), summing to 4.4 min.", "r²SCAN single point, 3 runs (6 atoms): from 16 s (2,156 k-points) to 60 s (2,240 k-points) on 4 vCPUs (Intel Xeon), summing to 2.0 min.", "Together these used 3.7 vCPU-hours.", "These runs were for 5 cuts of its faces together."]}}